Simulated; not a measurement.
{"step": "CH2C(O)CHC(CH)O* → CH2C(O)CHCO* + CH*", "face": "Rh(111)", "about": "Part of a network of reactions for the thermal atomic layer deposition of Rh on itself. The slab was cut from the crystal at rev-vdW-DF2's lattice (a = 3.811 Å), and is 6.6 Å thick, with its lowest 50% of atoms held. In rev-vdW-DF2's tests of this slab with Cl, CO and an adatom, a finer k-mesh than the energies' moved an energy of adsorption by up to 0.01 eV (0.6%), a wider cell (where the site was the same) by 0.04 eV (2.1%), and more held layers by 0.06 eV (3.0%), where the percentages are of those energies' mean size. The clean slab has no moment in rev-vdW-DF2, but r²SCAN+rVV10 has a magnetic state that is 3 meV an atom lower, which isn't used.", "method": "Plane-wave PAW DFT in our DFT code. rev-vdW-DF2 made the structures and vibrations, from starts that learned potentials proposed, and r²SCAN+rVV10, optB88-vdW and RPBE are single points on those structures. optB88-vdW is close kin to rev-vdW-DF2, so their agreement shows little, and RPBE has no dispersion, so it binds large fragments too weakly. A star marks what is adsorbed. Each fragment is alone in its cell on a clean face, where a film that grows is crowded and rough. Energies are electronic, with no zero-point energy unless they say so. The slab is Rh64, with its lowest 32 atoms held, in a cell of 1.01 nm² by 22.5 Å, with a dipole correction. Its k-mesh is 2×2 shifted for structures and 3×3 shifted for energies, which are extrapolated from a Gaussian smearing of 0.2 eV. Each energy had a search for lower electronic states. rev-vdW-DF2's also tested for a magnet, and the other methods have spin only where it found one. Wavenumbers are with the slab held still, so by the reduced mass the stretch of a bond to one of its atoms is too low, by up to about half where that atom is much the lighter. Reactants and products are each at their lowest found, and apart, from runs that aren't among those timed here. Atoms count as bonded within 1.22 times the sum of their covalent radii plus 0.1 Å, and hollows of different stacking aren't told apart.", "search": "The learned potential PET-MAD began 18 scans and 40 guesses with the bonds half made, and refined the lowest, which it also tried at 24 other places. Another learned potential climbed from 32 copies of the lowest tops. DFT tried 2 of the lowest paths, and a lower one may exist. Moves between sites and conformers are taken to be faster than the step. One calculator jumped between all these structures, which is the likely cause of any warning on its trajectory's energy.", "known_errors": ["Against 15 barriers of small molecules on Ru, Rh, Ir and NiAl, derived from measurements (three are those of functionals that match molecular beams, one of them RPBE), the mean absolute error was 0.41 eV (46% of the mean size) in rev-vdW-DF2, 0.50 (55%) in r²SCAN+rVV10, 0.35 (39%) in optB88-vdW and 0.16 (18%) in RPBE. On average rev-vdW-DF2 put the 7 from the gas 0.56 eV (77%) too low, the 5 splittings on the surface 0.29 eV (31%) too low and the 3 recombinations 0.28 eV (22%) too high. In rev-vdW-DF2, 29 differences between them of over 0.2 eV (0.87 on average) were 58% off, and 86% had the right sign. So rev-vdW-DF2 missed our pass mark (0.2 eV and 25%, with differences under 50% off and 85% right in sign). RPBE met it. Trends between faces are barely tested. No measured case had a halogen, a precursor or a large ligand, or was on Mo or a silicide.", "A random 162 steps were searched again on PET-MAD alone, about three times as hard and from another seed. In rev-vdW-DF2 its top was over 0.1 eV lower (about 14% of a typical barrier) in 24, and that much higher in 11. Only 10 of the lower ones were converged saddles that lead to the products, and those were at most 0.5 eV lower.", "As a test of the program alone, VASP made r²SCAN+rVV10 single points on the same structures for 1099 steps of smaller fragments without spin. Its barriers differed from our DFT code's by a mean 0.004 eV (0.6% of their mean size), and by at most 0.03."], "outcome": "The top is a saddle that was converged on DFT's forces, with a negative curvature along its mode. DFT relaxations from its two sides gave the structures before and after it. Those could stop at 0.05 eV/Å, so either may be a shelf and no true minimum.", "top_above_the_reactants_eV": {"rev-vdW-DF2": 0.52, "r²SCAN+rVV10": 0.52, "optB88-vdW": 0.6, "RPBE": 0.65, "range": "0.13 eV, 23% of their mean size (0.08 eV without RPBE)"}, "reaction_energy_eV": {"rev-vdW-DF2": -0.68, "r²SCAN+rVV10": -0.86, "optB88-vdW": -0.59, "RPBE": -0.45, "range": "0.41 eV, 64% of their mean size (0.27 eV without RPBE)", "signs": "agree"}, "rates": {"about": "By transition-state theory, at kT/h over the highest in free energy of the top and the two sides, with no tunnelling, diffusion or count of equivalent paths. Where two fragments meet, a constant is per site, and is to be multiplied by both coverages. The adsorbate's atoms vibrate harmonically on a rigid slab, with imaginary modes and those under 50 cm⁻¹ raised to that, which understates the entropy of what is loosely bound.", "°C": [200, 300, 400], "forward": {"rev-vdW-DF2_zero_point_change_to_the_top_eV": -0.08, "rev-vdW-DF2_prefactor_over_the_top_at_300_°C_per_s": "3.8e+12", "log10_rate_constant_per_s": {"rev-vdW-DF2": [7.8, 8.7, 9.4], "r²SCAN+rVV10": [7.8, 8.7, 9.4], "optB88-vdW": [7.0, 8.1, 8.8], "RPBE": [6.4, 7.6, 8.4], "range": [1.4, 1.1, 1.0], "range_without_RPBE": [0.8, 0.6, 0.6]}}, "backward": {"rev-vdW-DF2_zero_point_change_to_the_top_eV": -0.03, "rev-vdW-DF2_prefactor_over_the_top_at_300_°C_per_s": "1.2e+13", "log10_rate_constant_per_s": {"rev-vdW-DF2": [0.5, 2.7, 4.3], "r²SCAN+rVV10": [-1.4, 1.2, 3.0], "optB88-vdW": [0.7, 2.9, 4.4], "RPBE": [1.6, 3.6, 5.1], "range": [3.0, 2.4, 2.1], "range_without_RPBE": [2.1, 1.7, 1.4]}}}, "in_rev-vdW-DF2": {"apart": {"CH2C(O)CHC(CH)O*": "C to 2 Rh; C to 1 Rh (×2); O to 1 Rh", "CH2C(O)CHCO*": "C to 1 Rh (×3); O to 1 Rh (×2); C to 3 Rh", "CH*": "C to 3 Rh"}, "along_the_path": {"before": {"eV_against_the_top_on_the_structures_mesh": -0.49, "parting_C1–C3_Å": 1.49, "bonded": "C to 2 Rh; C to 1 Rh (×2); O to 1 Rh"}, "top": {"eV_against_the_top_on_the_structures_mesh": 0.0, "parting_C1–C3_Å": 1.82, "bonded": "C to 3 Rh; C to 1 Rh (×4); O to 1 Rh"}, "after": {"eV_against_the_top_on_the_structures_mesh": -0.56, "parting_C1–C3_Å": 2.48, "bonded": "C to 3 Rh; C to 1 Rh (×4); O to 1 Rh"}}, "at_the_top": {"bonds_to_the_slab_Å": {"C1–Rh(s)": [1.97, 2.07, 2.08], "C3–Rh(s)": [2.2], "C5–Rh(s)": [2.1], "C7–Rh(s)": [2.43], "C8–Rh(s)": [2.14], "O11–Rh(s)": [2.05]}, "own_bonds_Å": {"C1–C3": 1.82, "C3–O4": 1.21, "C3–C5": 1.51, "C5–C7": 1.49, "C7–C8": 1.44, "C7–O11": 1.32}, "bader_charge_e": -0.8, "bader_charges_e": {"C1": -0.4, "C3": 0.9, "O4": -1.06, "C5": -0.09, "C7": 0.64, "C8": -0.11, "O11": -1.01}, "work_function_eV": {"clean": 5.43, "with_it": 5.4}, "d_band_centre_of_the_bonded_atoms_when_clean_eV": -1.77, "largest_move_of_a_slab_atom_Å": 0.13, "wavenumbers_cm-1": "449i 94 118 145 235 277 309 377 380 404 423 464 494 561 597 602 649 731 792 856 899 927 951 976 1151 1232 1269 1413 1623 2927 2988 3005 3105", "structure_Å": "C1 0.00 0.00 1.37; H2 -0.41 -0.47 2.28; C3 0.54 1.52 2.20; O4 -0.16 1.84 3.13; C5 2.01 1.85 2.04; H6 2.70 1.22 2.62; C7 2.33 3.30 2.11; C8 1.31 4.32 2.20; H9 0.36 4.07 2.66; H10 1.70 5.31 2.46; O11 3.60 3.65 2.09; Rh(s) -0.16 1.64 0.12; Rh(s) 1.29 -0.75 0.08; Rh(s) -1.47 -0.70 0.07; Rh(s) 2.56 1.61 0.03; Rh(s) 1.19 4.03 0.09; Rh(s) 3.93 3.94 0.08"}}, "run_times": ["a search for a fragment's poses with the learned potential PET-MAD (75 atoms): 247 s on 16 vCPUs (AMD EPYC).", "a search for a step's saddles with the learned potential PET-MAD (75 atoms): 891 s on 16 vCPUs (AMD EPYC).", "rev-vdW-DF2 search for a saddle and its ends in our DFT code, with the learned potential PET-MAD choosing the steps (75 atoms): 356 s on 16 vCPUs (AMD EPYC).", "rev-vdW-DF2 relaxation of a slab in our DFT code (64 atoms): 27 s on 16 vCPUs (AMD EPYC).", "rev-vdW-DF2 single point on a slab in our DFT code, with a search for lower electronic states, 3 runs (64 to 75 atoms): 21 to 254 s each on 16 vCPUs (AMD EPYC).", "r²SCAN+rVV10 single point on a slab in our DFT code, with a search for lower electronic states, 2 runs (64 to 75 atoms): 103 to 144 s each on 16 vCPUs (AMD EPYC).", "optB88-vdW single point on a slab in our DFT code, with a search for lower electronic states, 2 runs (64 to 75 atoms): 43 to 46 s each on 16 vCPUs (AMD EPYC).", "RPBE single point on a slab in our DFT code, with a search for lower electronic states, 2 runs (64 to 75 atoms): 26 to 30 s each on 16 vCPUs (AMD EPYC).", "searches for saddles and their ends with a learned potential, and not DFT (75 atoms): 18 s on one shared H100.", "rev-vdW-DF2 force constants of an adsorbate by finite differences in our DFT code, 2 runs (75 atoms): 410 to 458 s each on 16 vCPUs (AMD EPYC)."]}